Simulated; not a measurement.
{"formula": "Mn2NiIr", "space_group": "I-4m2", "property": "orbital make-up of the electronic states", "method": {"name": "r²SCAN, with Löwdin's projections of the states", "program": "our DFT code", "known_error": "In our tests on 61 crystals, our DFT code and VASP agreed within 0.05 eV on a centre and 1 point on a share nine times in ten, but another choice of orbitals often changes a share by 10 to 60% of itself, and typically moves a centre by 0.1 eV, or by 0.3 for an early metal's d and 0.7 for a metal's p."}, "notes": ["Our DFT code projects the states on free atoms' orbitals, made orthogonal by Löwdin's method, and our own script averages over energy, so counts and shares are approximate.", "A shell's centre is the mean energy of the middle 80% of its filled states, over all its element's atoms, and its marks are the means around their 10% and 90% points. Its count includes its share of the bonds, so a formally empty shell has one too.", "Energies are from the Fermi level, and states are counted down to −12 eV. A shell may have gaps between its marks, so its centre is a mean and needn't be a level. Weight in a distant band can pull a mark far out, and the centre too.", "Densities of states are of both spins, and are converged to about 5%, except beside narrow peaks and in dips. Those at the Fermi level are averaged over about 0.1 eV, so beside a steep edge they take in its tail.", "The rest of the states lies in shells that aren't named, such as most elements' outer s, or in no orbital, as between the atoms. Most metals' empty p shells aren't projected on, so their neighbours' counts and shares take in part of that weight.", "These states are calculated without spin–orbit coupling, which would split Ir 5d.", "The remaining notes are on the crystal's structure and ground state.", "A non-collinear magnetic order, of which none was calculated, may be lower.", "r²SCAN can give a metal moments that are too large, or that the real one lacks, and can choose the wrong order.", "r²SCAN's large moments on Mn made several metals' volumes over 5% too large in our tests."], "caution": "The crystal's structure or ground state is in some doubt; see the notes after the results.", "values": {"filled_shells": {"Mn 3d": {"electrons_per_atom": 5.6, "centre_eV": -3.08, "lower_mark_eV": -5.0, "upper_mark_eV": -1.2}, "Ni 3d": {"electrons_per_atom": 8.8, "centre_eV": -1.98, "lower_mark_eV": -4.0, "upper_mark_eV": -0.7}, "Ir 5d": {"electrons_per_atom": 8.2, "centre_eV": -3.23, "lower_mark_eV": -5.2, "upper_mark_eV": -0.8}}, "states_at_the_fermi_level_per_eV_per_atom": 0.52, "mean_states_per_eV_per_atom_in_ranges_from_the_fermi_level": {"−1.5 to 0 eV": 1.17, "−0.3 to 0 eV": 0.58, "0 to 0.3 eV": 0.49, "0 to 1.5 eV": 0.74}, "shares_at_the_fermi_level_percent": {"Ni 3d": 34, "Mn 3d": 26, "Ir 5d": 24, "the rest": 16}, "states_at_the_fermi_level_per_eV_per_atom_of_its_element": {"Mn 3d": 0.27, "Ni 3d": 0.72, "Ir 5d": 0.49}}, "structure": {"cell": {"a": 3.684, "c": 7.639}, "sites": [["Mn", "2a", 0, 0, 0], ["Mn", "2c", 0, 0.5, 0.25], ["Ni", "2b", 0, 0, 0.5], ["Ir", "2d", 0, 0.5, 0.75]], "relaxed_in": "r²SCAN", "starting_structure": "a calculated one from the Alexandria database"}, "ground_state": {"method": "r²SCAN", "program": "our DFT code", "energy_above_hull_meV_per_atom": 82, "magnetic_order": "antiferromagnetic"}, "notes_on_the_results": {"notes": ["Within 1.5 eV of the Fermi level the density of states, per eV and atom and averaged over about 0.1 eV, is highest (1.82) at the lower end of that range. Within 1.5 eV of the Fermi level it is lowest (0.43) at +0.25 eV.", "The remaining notes are on the crystal's structure and ground state.", "In its magnetic order, a distortion strains the crystal by up to 0.5% and shifts atoms by up to 0.05 Å, which is averaged out in the structure that is given."]}, "run_times": {"this_property": ["Our DFT code, r²SCAN single point with density of states (8 atoms, 500 k-points, 2,916-point k-mesh for the density of states, spin-polarised): 2.0 min on 16 vCPUs (AMD EPYC)."]}}